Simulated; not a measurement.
{"formula": "Zr5SiSb3", "space_group": "P6_3/mcm", "property": "dilute substitutional solute", "of": {"solute": "Hf"}, "method": {"name": "r²SCAN supercell, relaxed in a fixed cell and corrected for its strain", "program": "dft", "known_error": "In pure non-magnetic metals, plain r²SCAN missed 22 measured heats of solution by 0.13 eV on average and up to 0.5, 32 changes of volume by 0.6 Å³ and up to 3.8, with transition metals' the worst, and 18 bindings with a vacancy by 0.07 eV and up to 0.2, and all three heats at saturation were 0.3 to 0.7 eV too high; no compound was checked."}, "notes": ["One atom of Hf took the place of one of Zr or Sb or Si in a supercell of 54 atoms that repeats every 10.4 Å, and the atoms were relaxed in the fixed cell. Each of four unlike sites was calculated.", "An element's sites are numbered in the order in which the structure lists them.", "The values leave out spin–orbit coupling."], "structure": {"cell": {"a": 8.642, "c": 5.837}, "sites": [["Zr", "4d", "1/3", "2/3", 0], ["Zr", "6g", 0.26, 0, 0.25], ["Si", "2b", 0, 0, 0], ["Sb", "6g", 0.6047, 0, 0.25]], "relaxed_in": "r²SCAN", "starting_structure": "a calculated one from the Materials Project"}, "values": {"replaces": "Zr", "site": ["Zr", "4d", "1/3", "2/3", 0], "heat_of_solution_from_its_element_eV": -0.78, "chemical_potential_of_the_replaced_atom_for_that_heat_from_its_element_eV": -1.21, "heat_of_solution_at_saturation_eV": 0.05, "change_of_volume_Å3_per_solute_atom": -1.3}, "ground_state": {"method": "r²SCAN", "program": "dft", "energy_above_hull_meV_per_atom": 0, "magnetic_order": "none"}, "notes_on_the_results": {"notes": ["Its heat of solution on Zr1 is −0.78 eV, counted from hcp Hf (space group P6_3/mmc), so dissolving it gives off heat. That is for the growth of the host that favours the solute most, with a chemical potential, counted from the element at 0 K, of −1.21 eV for Zr, in equilibrium with solid ZrSb from the Materials Project and solid ZrSi from the Materials Project. The heat would be −0.74 eV on Zr2, 0.91 eV on Sb and 1.68 eV on Si, in the growth that favours each. So those differences needn't be site preferences. The Hf prefers the site of Zr1 to that of Sb by 2.42 eV where the host is grown poorest in Zr, and the site of Zr1 to that of Sb by 1.10 eV where it is poorest in Sb or Si. At saturation the heat on Zr1 is 0.05 eV, with chemical potentials, counted from the elements at 0 K, of −0.50 eV for Hf and −0.87 eV for Zr, in equilibrium with solid Hf₂Si from the Materials Project and solid HfZr₂Sb₃ from our own calculations. That heat depends on how stable solid HfZr₂Sb₃ really is, for which only a predicted structure was used. The higher the heat at saturation, the less dissolves.", "With the Hf on Zr1, relaxing moves the nearest atoms: 2 Zr by 0.01 Å inwards; 6 Sb by 0.01 Å inwards. The Hf stays on the site, and as nearest neighbours has 2 Zr at 2.91 Å and 6 Sb at 3.02 Å. By the cell's stress and the host's bulk modulus, each atom of Hf would shrink the crystal by 1.3 Å³, or 6% of a mean atom's volume. This state has no moments, and no run started with one on the solute.", "On Zr2 the Hf would change the volume by −1.3 Å³, and has 2 Si at 2.66 Å and 5 Sb at 2.97 to 3.14 Å. On Sb it would change the volume by +5.3 Å³, and has 9 Zr at 3.01 to 3.18 Å, 2 Sb at 3.24 Å and 2 Si at 3.58 to 3.61 Å. On Si it would change the volume by +9.8 Å³, and has 6 Zr at 2.82 Å and 2 Si at 2.83 Å.", "No site between the atoms was calculated. Each cell was relaxed again after the Hf had been pushed 0.3 Å off its place, so that no symmetry could hold it. That gained no more than 0.02 eV. A lower form may still have been missed. Zero-point motion and the entropy of vibrations are left out."]}, "run_times": {"this_property": ["Choice of a supercell: 2 s on 16 vCPUs (AMD EPYC).", "r²SCAN single point, 11 runs: from 17 s (18 atoms, 384 k-points) to 2.3 min (54 atoms, 128 k-points) on 16 vCPUs (AMD EPYC), summing to 12 min.", "r²SCAN relaxation in a fixed cell, 12 runs (54 atoms, 3×3×3 k-mesh): from 18 s (4 steps) to 2.8 min (6 steps) on 16 vCPUs, summing to 14 min.", "Together these used 7.0 vCPU-hours.", "Its runs, timed or not, include those on the perfect crystal, but not any shared ones behind its elements' energies and its competing phases."]}}